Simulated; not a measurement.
{"formula": "CdGeBi2", "space_group": "I-42d", "property": "plasma frequency and Fermi velocity", "method": {"name": "r²SCAN+rVV10", "program": "The DFT code and BoltzTraP2 26.3.1", "known_error": "In our tests on 28 metals, its plasma frequencies missed the measured ones by 13% in the median and were mostly too high, most of all in the magnets Fe and FeSn, at 1.7 and 2.6 times the measured."}, "notes": ["BoltzTraP2 interpolated the bands from 1221 irreducible k-points. The sums over the Fermi surface are at 300 K, without spin–orbit coupling. The plasma frequency is Drude's, unscreened. All electrons are taken to have one mean free path λ, which isn't calculated. Correlations that make electrons heavier are left out."], "caution": "Some of these results are doubtful; see the notes after them.", "structure": {"cell": {"a": 6.588, "c": 12.605}, "sites": [["Cd", "4a", 0, 0, 0], ["Ge", "4b", 0, 0, 0.5], ["Bi", "8d", 0.2674, 0.25, 0.125]], "relaxed_in": "r²SCAN+rVV10", "starting_structure": "a calculated one from the Alexandria database"}, "values": {"plasma_frequency_eV": 1.01, "rms_fermi_velocity_1e5_m_per_s": 4.49, "resistivity_times_mean_free_path_1e-16_ohm_m2": 228, "lowest_plasma_frequency_eV": 1.0, "highest_plasma_frequency_eV": 1.02, "resistivity_times_mean_free_path_along_best_axis_1e-16_ohm_m2": 223, "resistivity_times_mean_free_path_along_worst_axis_1e-16_ohm_m2": 240}, "ground_state": {"method": "r²SCAN+rVV10", "program": "dft", "energy_above_hull_meV_per_atom": 167, "magnetic_order": "none"}, "notes_on_the_results": {"notes": ["The plasma frequency is 1.02 eV in the ab plane and 1.00 along c, with a root mean square of 1.01. On their own k-mesh, these sums have 0.066 states per eV and atom at the Fermi level.", "The resistivity times λ is 223 × 10⁻¹⁶ Ω m² in the ab plane and 240 along c, with a harmonic mean of 228.", "In this method it has few carriers, whose number rests on a slight overlap of the bands, so these figures are only rough.", "The remaining notes are on the crystal's structure and ground state.", "Spin–orbit coupling takes the ground state's density of states at the Fermi level from 0.07 to 0.15 per eV per atom."]}, "run_times": {"this_property": ["r²SCAN+rVV10 single point with band energies (8 atoms, 200 k-points, bands at 30 k-points): 19 s on 4 vCPUs (AMD EPYC).", "r²SCAN+rVV10 single point with band energies, 8 runs (8 atoms, 200 k-points): from 12 s (bands at 84 k-points) to 74 s (bands at 1,221 k-points) on 16 vCPUs (AMD EPYC), summing to 3.9 min.", "BoltzTraP2, band interpolation and Boltzmann transport, 5 runs (8 atoms, 4 bands): from 3 s (30 irreducible k-points) to 10 s (1,221 irreducible k-points) on 4 vCPUs (AMD EPYC), summing to 23 s.", "Together these used 65 vCPU-minutes."]}}